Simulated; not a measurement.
{"formula": "Na3CeSb2Te6", "space_group": "C2/m", "property": "a calculation that gave no result", "of": {"calculation": "a calculation of field gradients", "settings": {"element": "Sb", "spin_orbit": false}}, "method": {"name": "a calculation of field gradients, for the crystal as relaxed in r²SCAN+rVV10", "program": "dft"}, "notes": ["The remaining notes are on the crystal's structure and ground state.", "r²SCAN leaves the 4f electron of trivalent Ce at the Fermi level, which can make an insulator a metal. A partly filled 4f shell has several states in r²SCAN, and a calculation can end in one that is up to 0.1 eV per atom above the lowest.", "With spin–orbit coupling a gap in r²SCAN+rVV10 is usually too narrow, so it needn't be nearer the real one than the gap without.", "r²SCAN+rVV10 can choose the wrong magnetic order, or give one to a crystal that really has none."], "caution": "The crystal's structure or ground state is in some doubt; see the notes after the results.", "structure": {"cell": {"a": 7.722, "b": 13.386, "c": 7.858, "beta": 109.14}, "sites": [["Na", "2a", 0, 0, 0], ["Na", "4g", 0, 0.3338, 0], ["Ce", "2d", 0, 0.5, 0.5], ["Sb", "4h", 0, 0.1674, 0.5], ["Te", "4i", 0.2353, 0, 0.7379], ["Te", "8j", 0.2509, 0.3274, 0.7364]], "relaxed_in": "r²SCAN+rVV10", "starting_structure": "a calculated one from the Alexandria database"}, "ground_state": {"method": "r²SCAN+rVV10", "program": "dft", "energy_above_hull_meV_per_atom": 8, "magnetic_order": "antiferromagnetic", "kind_of_order_is_decided_in_this_method": false}, "notes_on_the_results": {"notes": ["The electrons settled in another state when they were calculated again.", "The remaining notes are on the crystal's structure and ground state.", "The magnetic order is undecided, since the states that were compared may fill their orbitals differently.", "The ground state's band edges weren't searched for again with spin–orbit coupling, so its gap with that may be too wide.", "Beside the open 4f shell of trivalent Ce, the gap in r²SCAN+rVV10 usually opens at the 4f levels, and one of this size was typically a third of HSE06's in our tests."]}, "run_times": {"this_calculation": ["r²SCAN+rVV10 single point with electric field gradients, 2 runs (24 atoms, 48 k-points, spin-polarised): 6.9 to 29 min each on 16 vCPUs (Intel Xeon)."]}}